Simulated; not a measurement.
{"formula": "KEuPSe4", "space_group": "P2_1/m", "property": "the gap and the moments in HISS, a hybrid with two range separations", "method": {"name": "a middle-range hybrid, starting from the crystal as relaxed in r²SCAN+rVV10", "program": "our DFT code", "run_in": "HISS", "in_general": "HISS has exact exchange only at middle range (Lucero et al., 2012). Spin–orbit coupling and zero-point motion are left out. Allowing for those, in our tests it usually beat HSE06 in main-group semiconductors above 1.5 eV (tetrahedral ones mostly within 0.3), copper and silver halides, and wide-gap ionic crystals, though there it stays too narrow. Narrower gaps were too wide, and transition-metal oxides' by up to 3 eV. Our DFT code gives the levels and the moments, and our own scripts find the band edges among them.", "caveats": ["With divalent europium a hybrid's gap can depend on the code. In HSE06, on the same structures of 18 such crystals, VASP's gap was 6 to about 75% narrower than that of our DFT code, with a median of 13%. The difference was mostly about 0.2 eV, so it matters most in narrow gaps. Our DFT code is probably nearer to HSE06's own result, since its all-electron and PAW gaps agreed within 3% in three such crystals, though no independent code has confirmed that.", "The authors of HISS fitted its three parameters partly to the band gaps of a small set of solids, and this crystal may have been among them."]}, "notes": ["Our DFT code calculated the crystal as relaxed in r²SCAN+rVV10, with no atom moved and in its magnetic order, in HISS, which has exact exchange only at middle range, on PBE: at most 36%, where two electrons are 0.8 Å apart, and none where they meet or are far apart."], "structure": {"cell": {"a": 6.797, "b": 6.902, "c": 8.912, "beta": 107.77}, "sites": [["K", "2e", 0.2266, 0.25, 0.4308], ["Eu", "2e", 0.2715, 0.25, 0.9512], ["P", "2e", 0.702, 0.25, 0.8044], ["Se", "2e", 0.8787, 0.25, 0.0586], ["Se", "2e", 0.9021, 0.25, 0.6514], ["Se", "4f", 0.4938, 0.5042, 0.7583]], "relaxed_in": "r²SCAN+rVV10", "starting_structure": "a measured one from the Crystallography Open Database"}, "values": {"band_gap_by_HISS_in_eV": 2.17, "excess_of_the_least_direct_gap_over_the_band_gap_by_HISS_in_eV": 0.04}, "notes_on_the_results": {"notes": ["Band gap (HISS): 2.17 eV, indirect. The least direct gap is 2.20 eV. That is in the zone of the magnetic cell, which is twice as large as the crystal's primitive cell and folds its bands. r²SCAN+rVV10's own gap is 0.16 eV, and direct. With divalent europium the gap in other hybrids depends on the code: VASP's is usually narrower than our DFT code's.", "Moments in HISS: Eu 6.92 (6.83 before) μB, with a net moment of 0.00 μB per formula unit."]}, "run_times": {"this_calculation": ["Our DFT code, HISS single point with band energies, 2 runs (28 atoms, 9 k-points, spin-polarised): 22 min (bands at 9 k-points) and 29 min (bands at 8 k-points) on 32 vCPUs."]}}